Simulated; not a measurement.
{"formula": "Ba2Y3Te6", "space_group": "C2/m", "property": "electric field gradients and quadrupole couplings", "method": {"name": "r²SCAN+rVV10", "program": "dft", "known_error": "In our tests on 74 crystals, 83 quadrupole couplings of various elements lay typically 10% from the measured ones, and within 25% four times in five, though small ones can be far off."}, "notes": ["The gradients are for atoms at rest. Vzz is the tensor's principal value of largest size. A coupling is the size of eQVzz/h, for the isotope's tabulated quadrupole moment Q (Stone, IAEA, INDC(NDS)-0833, 2021). A site's number counts its element's sites in the structure's order.", "Spin–orbit coupling is left out, which can move the gradients at and beside Te. In our tests it moved some heavy elements' by next to nothing, and Bi's in Bi₂Se₃ by over half."], "caution": "Some of these results are doubtful; see the notes after them.", "structure": {"cell": {"a": 7.699, "b": 13.348, "c": 8.347, "beta": 108.01}, "sites": [["Ba", "4g", 0, 0.166, 0], ["Y", "2c", 0, 0, 0.5], ["Y", "4h", 0, 0.3317, 0.5], ["Te", "4i", 0.2659, 0, 0.2823], ["Te", "8j", 0.243, 0.1638, 0.7192]], "relaxed_in": "r²SCAN+rVV10", "starting_structure": "a calculated one from the Alexandria database"}, "values": {"sites": {"Ba": {"Vzz_1e21_V_per_m2": -3.91, "asymmetry": 0.05, "Vzz_axis": "at 49° to its shortest bond (to Te)", "isotope": "137Ba", "quadrupole_coupling_size_MHz": 22.3, "highest_NQR_line_MHz": 11.1}, "Y1": {"Vzz_1e21_V_per_m2": 0.65, "asymmetry": 0.28}, "Y2": {"Vzz_1e21_V_per_m2": 0.36, "asymmetry": 0.41}, "Te1": {"Vzz_1e21_V_per_m2": -0.81, "asymmetry": 0.73}, "Te2": {"Vzz_1e21_V_per_m2": 0.58, "asymmetry": 0.78}}}, "ground_state": {"method": "r²SCAN+rVV10", "program": "dft", "energy_above_hull_meV_per_atom": 28, "magnetic_order": "none"}, "notes_on_the_results": {"notes": ["At Y1, Y2, Te1 and Te2, a coarser mesh of k-points may change the gradient by up to a quarter, or by 0.04 × 10²¹ V/m² where it is small."]}, "run_times": {"this_property": ["r²SCAN+rVV10 single point with electric field gradients, 2 runs (11 atoms): 15 s (240 k-points) and 31 s (480 k-points) on 16 vCPUs (AMD EPYC)."]}}